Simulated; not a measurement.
{"formula": "Ca3GeO", "space_group": "Pnma", "property": "spin–orbit splittings at the band edges", "method": {"name": "r²SCAN with spin–orbit coupling", "program": "dft", "known_error": "In our tests on 11 semiconductors with no atom heavier than tellurium, r²SCAN's split-off energies were typically 5% under the measured ones (in Carrier and Wei, arXiv:cond-mat/0403409), while its gaps are usually too narrow, and its spin splittings have had only one test against measurement (Sakano et al., arXiv:1205.3005)."}, "notes": ["The bands, and so the gap, were made self-consistent with spin–orbit coupling, with no atom moved.", "The crystal has an inversion, which with time reversal keeps every level twofold, so no band's spins are split."], "caution": "The crystal's structure or ground state is in some doubt; see the notes after the results.", "values": {"r²SCAN_gap_without_the_coupling_eV": 0.43, "r²SCAN_gap_with_the_coupling_eV": 0.38, "valence_top_at": "Γ", "conduction_bottom_at": "Γ", "valence_split_off_energy_eV": 0.15, "valence_spin_splitting_meV": 0, "valence_spin_splitting_coefficient_α_eV_Å": 0, "conduction_spin_splitting_meV": 0, "conduction_spin_splitting_coefficient_α_eV_Å": 0}, "measured": ["Measured on Ca3GeO (Imma): band gap 0.8 eV (powder, diffuse reflectance)."], "structure": {"cell": {"a": 6.649, "b": 9.413, "c": 6.669}, "sites": [["Ca", "4c", 0.002, 0.25, 0.0384], ["Ca", "8d", 0.2353, 0.0195, 0.7352], ["Ge", "4c", 0.4934, 0.25, -0.0011], ["O", "4a", 0, 0, 0]], "relaxed_in": "r²SCAN", "starting_structure": "a measured one from the Crystallography Open Database"}, "ground_state": {"method": "r²SCAN", "program": "dft", "energy_above_hull_meV_per_atom": 0, "magnetic_order": "none"}, "notes_on_the_results": {"notes": ["Without the coupling, the valence edge at Γ has three levels within 34 meV. With it, the second pair of levels there lies 20 meV lower than the first, and the third 162 meV lower. That fits one threefold level which the crystal field has split, with a split-off energy of 150 meV, though the levels' orbitals weren't examined.", "Without the coupling, the conduction edge isn't a threefold level that lies clear of the other bands, so it gets no split-off energy.", "The remaining notes are on the crystal's structure and ground state.", "In r²SCAN, a gap as narrow as this crystal's is often half the real one, or less."]}, "run_times": {"this_property": ["r²SCAN+SOC single point with band energies (20 atoms, 36 k-points, with a search for the band edges): 5.8 min on 16 vCPUs (AMD EPYC)."]}}